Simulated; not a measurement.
{"formula": "Na2In2GeSe6", "space_group": "Cc", "property": "spin–orbit splittings at the band edges", "method": {"name": "r²SCAN with spin–orbit coupling", "program": "dft", "known_error": "In our tests on 11 semiconductors with no atom heavier than tellurium, r²SCAN's split-off energies were typically 5% under the measured ones (in Carrier and Wei, arXiv:cond-mat/0403409), while its gaps are usually too narrow, and its spin splittings have had only one test against measurement (Sakano et al., arXiv:1205.3005)."}, "notes": ["The bands, and so the gap, were made self-consistent with spin–orbit coupling, with no atom moved.", "Coordinates of k are in the reciprocal axes of the conventional cell.", "The remaining notes are on the crystal's structure and ground state.", "The gap in r²SCAN+rVV10 is typically 20 to 30% too narrow, by our tests."], "values": {"r²SCAN_gap_without_the_coupling_eV": 1.84, "r²SCAN_gap_with_the_coupling_eV": 1.78, "valence_top_at": "near k = (0.08, 0, −0.04)", "conduction_bottom_at": "Γ", "valence_spin_splitting_meV": 32, "valence_spin_splitting_coefficient_α_eV_Å": 0.42, "conduction_spin_splitting_meV": 0, "conduction_spin_splitting_coefficient_α_eV_Å": 0.06}, "measured": ["Measured: band gap 2.47 eV (monoclinic).", "Measured: optical gap 2.47 eV (at an unstated temperature)."], "structure": {"cell": {"a": 12.725, "b": 8.096, "c": 12.822, "beta": 108.9}, "sites": [["Na", "4a", 0, 0.0763, 0], ["Na", "4a", 0.2184, 0.3052, 0.67], ["In", "4a", 0.0364, 0.4209, 0.3135], ["In", "4a", 0.3513, 0.0644, 0.0087], ["Ge", "4a", 0.2903, 0.226, 0.2551], ["Se", "4a", 0.0185, 0.2758, 0.4854], ["Se", "4a", 0.2103, 0.0038, 0.8112], ["Se", "4a", 0.213, 0.2578, 0.0636], ["Se", "4a", 0.25, 0.4603, 0.3461], ["Se", "4a", 0.4143, 0.2005, 0.6268], ["Se", "4a", 0.4847, 0.235, 0.2999]], "relaxed_in": "r²SCAN+rVV10", "starting_structure": "a measured one from the Crystallography Open Database"}, "ground_state": {"method": "r²SCAN+rVV10", "program": "dft", "energy_above_hull_meV_per_atom": 0, "magnetic_order": "none"}, "notes_on_the_results": {"notes": ["Without the coupling, neither edge is a threefold level that lies clear of the other bands, so no split-off energy is given.", "Spins at the valence edge: the band's two branches lie 32 meV apart. The edge lies 0.042 Å⁻¹ from Γ, where time reversal makes them meet, and 8.6 meV higher than the band there. Near Γ they part by 2αk, with a linear coefficient α of 0.42 eV Å roughly along [3 0 −1], 0.12 along [0 1 0], and next to nothing at right angles to both. The spins keep mostly to one axis, along [0 1 0]. Their component along it makes up 98% of their squared length, with each direction of k weighted by its splitting squared. But the spin–orbit field that splits the branches keeps less to one axis than the spins do, since they follow it more fully along some axes than along others. The field's share, which is the largest α² over the sum of α² along α's three principal axes, is 92%, and counts as the overall share. Rashba's pattern makes up 62% of the spins' squared length, with the same weights.", "Spins at the conduction edge: the band's two branches lie within 1 meV of each other. Near Γ they part by 2αk, with a linear coefficient α of 0.06 eV Å along [1 0 0] and next to nothing across it. The spins keep mostly to one axis, along [0 1 0]. Their component along it makes up 99% of their squared length, with each direction of k weighted by its splitting squared. Rashba's pattern makes up 49% of the spins' squared length, with the same weights."]}, "run_times": {"this_property": ["r²SCAN single point (22 atoms, 18 k-points): 24 s on 4 vCPUs (AMD EPYC).", "r²SCAN single point (22 atoms, 64 k-points): 25 s on 16 vCPUs (AMD EPYC).", "r²SCAN single point with band energies, 2 runs (22 atoms, 18 k-points): 25 s (bands at 50 k-points) and 25 s (bands at 14 k-points) on 16 vCPUs (AMD EPYC).", "r²SCAN+SOC single point with band energies (22 atoms, 18 k-points, with a search for the band edges over many further k-points): 2.1 min on 16 vCPUs (AMD EPYC).", "Together these used 55 vCPU-minutes."]}}